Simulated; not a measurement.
{"formula": "Ba3In4Sn4", "space_group": "Immm", "property": "surface energy and work function", "of": {"face": "(0 0 1)", "termination": "Sn, with 2 In at 0.72 Å beneath it as cut"}, "method": {"name": "r²SCAN on a slab", "program": "dft", "known_error": "In our r²SCAN tests, work functions were 0.2 eV too low on average and up to 0.7 (37 faces of 16 crystals), and five elements' mean surface energies within 21% of measurement; compounds' are untested."}, "notes": ["The surface stress is rough: in our test on one face of a metal, it went from 0.8 to 1.9 N/m with the mesh and the thickness.", "The cut breaks 9.3 Ba–In (3.78 Å), 9.3 Ba–Sn (3.83 Å) and 9.3 In–Sn (3.12 Å) bonds per nm², for the two new faces together.", "The slab is bare and stoichiometric. A learned potential (PET-OMat) chose its cut and starting positions, from which r²SCAN relaxed it. A reconstruction may have been missed, and no other thickness was tried.", "The values leave out spin–orbit coupling."], "values": {"surface_energy_J_per_m2": 0.53, "work_function_eV": 4.36, "tensile_surface_stress_averaged_over_directions_N_per_m": 1.4, "outer_atoms_move_out_from_slab_middle_A": {"Sn": 0.01}}, "structure": {"cell": {"a": 5.396, "b": 7.96, "c": 16.853}, "sites": [["Ba", "2a", 0, 0, 0], ["Ba", "4j", 0.5, 0, 0.3742], ["In", "8l", 0, 0.3039, 0.3299], ["Sn", "4h", 0, 0.184, 0.5], ["Sn", "4i", 0, 0, 0.213]], "relaxed_in": "r²SCAN", "starting_structure": "a calculated one from the Alexandria database", "slab": {"atoms": 22, "thickness_A": 16.9, "surface_cell": {"a": 5.4, "b": 7.96, "gamma": 90.0}}}, "ground_state": {"method": "r²SCAN", "program": "dft", "energy_above_hull_meV_per_atom": 70, "magnetic_order": "none"}, "run_times": {"this_property": ["The learned potential PET-OMat, first guess at the structure, which DFT may not use (11 atoms): 14 s on 4 vCPUs (AMD EPYC).", "The learned potential PET-OMat, screening and relaxations of candidate slabs, 3 runs (at most 112 atoms): from 40 s (1 face) to 6.1 min (13 faces) on 16 vCPUs, summing to 7.8 min.", "r²SCAN relaxation in a fixed cell, 3 runs (cell with vacuum): from 24 s (22 atoms, 35 k-points, 5 steps) to 1.8 min (44 atoms, 12 k-points, 11 steps) on 16 vCPUs (AMD EPYC), summing to 3.0 min.", "r²SCAN single point, 6 runs: from 24 s (11 atoms, 616 k-points) to 96 s (55 atoms, 28 k-points, cell with vacuum) on 16 vCPUs, summing to 5.5 min.", "Together these used 4.4 vCPU-hours.", "These runs were for 3 cuts of its faces together."]}}